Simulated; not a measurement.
{"formula": "Cs2EuCl4", "space_group": "I4/mmm", "property": "effective masses", "method": {"name": "r²SCAN+rVV10 without spin–orbit coupling or phonons, as the bare bands' conductivity masses, averaged over each edge's carriers at 300 K", "program": "The DFT code and BoltzTraP2 26.3.1", "known_error": "We have no test on magnets or on bands as narrow as its holes', whose masses depend strongly on the functional, and whose real carriers often hop as small polarons."}, "notes": ["A carrier's mass is the harmonic mean over directions.", "The distance to the next band is the least at one k-point, among the states within 0.1 eV of the edge.", "A density-of-states mass is that of one band with both spins which would hold as many carriers.", "Spin–orbit coupling on its heavy atoms can change the masses markedly.", "Spin–orbit coupling splits a degenerate valence top, and can make the holes' density-of-states mass lighter.", "The moments are held in their order, which a real crystal may have lost at 300 K. Another order, even of nearly the same energy, can halve or double a heavy mass.", "Values are capped at 50 mₑ. A heavier mass is only rough, and the interpolation's noise can make it far too light.", "r²SCAN+rVV10 puts europium's filled 4f states too high, so the holes here may be theirs where a real crystal's aren't.", "The remaining notes are on the crystal's structure and ground state.", "r²SCAN can make the volume of a compound of divalent Eu 5% too small.", "r²SCAN puts europium's filled 4f states too high, so the real gap may be much wider than r²SCAN's.", "r²SCAN+rVV10 can choose the wrong magnetic order, or give one to a crystal that really has none."], "caution": "Some of these results are doubtful; see the notes after them.", "structure": {"cell": {"a": 5.536, "c": 17.249}, "sites": [["Cs", "4e", 0, 0, 0.3588], ["Eu", "2a", 0, 0, 0], ["Cl", "4c", 0, 0.5, 0], ["Cl", "4e", 0, 0, 0.1638]], "relaxed_in": "r²SCAN+rVV10", "starting_structure": "a calculated one, made by putting other elements into a structure from the Materials Project or the Crystallography Open Database and relaxing it with the learned potential PET-OMat"}, "values": {"electron_mass_mₑ": 0.51, "electron_masses_by_direction_mₑ": {"in the ab plane": 0.42, "along c": 0.89}, "electron_density_of_states_mass_mₑ": 0.44, "effective_density_of_conduction_states_at_300_K_per_cm3": 7.2e+18, "conduction_bottom_at": "Γ", "distance_to_the_next_conduction_band_of_its_spin_eV": 0.0, "distance_to_the_conduction_bottom_of_the_other_spin_eV": 0.05, "hole_mass_mₑ": 20, "hole_masses_by_direction_mₑ": {"in the ab plane": 14, "along c": "over 50"}, "hole_density_of_states_mass_mₑ": 17, "effective_density_of_valence_states_at_300_K_per_cm3": 1.7e+21, "valence_top_at": "Γ", "distance_to_the_next_valence_band_of_its_spin_eV": 0.0, "distance_to_the_valence_top_of_the_other_spin_eV": "over 3"}, "ground_state": {"method": "r²SCAN+rVV10", "program": "dft", "energy_above_hull_meV_per_atom": 25, "magnetic_order": "ferromagnetic", "kind_of_order_is_decided_in_this_method": false}, "notes_on_the_results": {"notes": ["Holes, whose edge lies at Γ: 13.5 mₑ in the ab plane and 1800 along c, with a harmonic mean of 20.2. Their density-of-states mass, that of one band with both spins which would hold as many carriers as all their valleys do, is 16.6 mₑ. Two bands of one spin meet at the edge, to within 5 meV. The other spin's edge lies about 4.55 eV lower.", "The gap of these bands, 0.98 eV, is well under HSE06's, 2.92, so their edges may be other states than the real ones, or have other shapes.", "The remaining notes are on the crystal's structure and ground state.", "The magnetic order is undecided, since the lowest states are too close to rank with confidence."]}, "run_times": {"this_property": ["r²SCAN+rVV10 single point with band energies, 6 runs (7 atoms, 200 k-points, spin-polarised): from 9 s (bands at 30 k-points) to 43 s (bands at 320 k-points) on 16 vCPUs (Intel Xeon), summing to 2.0 min.", "BoltzTraP2, band interpolation and Boltzmann transport (7 atoms, 10 bands, 183 irreducible k-points): 13 s on 4 vCPUs (AMD EPYC).", "Together these used 34 vCPU-minutes."]}}